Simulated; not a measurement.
{"formula": "ZrTe", "space_group": "P-6m2", "property": "Seebeck coefficient against doping and temperature", "of": {"carriers": "electrons"}, "method": {"name": "Boltzmann equation at a constant relaxation time, on r²SCAN's bands with spin–orbit coupling", "program": "The DFT code and BoltzTraP2 26.3.1", "known_error": "In our tests on six undoped semimetals at 300 K, it had the wrong sign in four, and missed the measured coefficients by 9 to 177 μV/K. Our only test on a doped crystal whose bands overlap by over 0.1 eV in r²SCAN was Cu₃SbSe₄, which is really a semiconductor, and there it missed measured coefficients by up to 340 μV/K."}, "notes": ["BoltzTraP2 interpolated the bands from 394 k-points that symmetry leaves distinct, and misses further points near the edges by about 1 meV.", "Each mass is that of one parabolic band with as many electrons and the same conductivity or Seebeck coefficient. Those are of the electrons alone, and count the undoped crystal's own among them.", "The values without an axis are for grains of all orientations side by side.", "While one sign of carrier conducts, the coefficient depends on how the relaxation time changes with energy, and not on its length. The second set of values has scattering in proportion to the density of states, which in doped crystals missed measurements by more, nearly always falling short, and sometimes had the wrong sign. Among undoped semimetals it had the measured sign in CoSi, NbP, NbAs and TaAs, but on r²SCAN's bands not in Fe₂VAl.", "Doping only moves the Fermi level in the static crystal's bands, which is crude at 10²¹ per cm³. Phonon drag and polarons are left out, and whether the crystal can be so doped or so heated isn't calculated."], "caution": "Some of these results are doubtful; see the notes after them.", "values": {"net_doping_per_cm3": [1e+18, 1e+19, 1e+20, 1e+21], "seebeck_coefficient_microvolt_per_K": {"300 K": [38, 38, 30, -67], "600 K": [41, 40, 26, -100], "900 K": [26, 24, 10, -108]}, "seebeck_coefficient_with_scattering_by_density_of_states_microvolt_per_K": {"300 K": [67, 67, 60, -34], "600 K": [61, 61, 59, -29], "900 K": [53, 53, 51, -8]}, "seebeck_coefficient_by_axis_microvolt_per_K": {"a": {"300 K": [29, 28, 14, -60], "600 K": [40, 39, 20, -96], "900 K": [34, 32, 16, -104]}, "c": {"300 K": [49, 50, 52, -80], "600 K": [43, 43, 35, -107], "900 K": [12, 11, 0, -114]}}, "conductivity_over_relaxation_time_1e18_per_ohm_m_s": {"300 K": [19, 18, 17, 31], "600 K": [24, 23, 22, 34], "900 K": [31, 31, 31, 41]}, "conductivity_over_relaxation_time_by_axis_1e18_per_ohm_m_s": {"a": {"300 K": [15, 15, 14, 31], "600 K": [21, 21, 20, 34], "900 K": [30, 30, 29, 39]}, "c": {"300 K": [25, 25, 22, 31], "600 K": [28, 28, 26, 36], "900 K": [34, 34, 34, 44]}}, "undoped_seebeck_coefficient_microvolt_per_K": {"300 K": 38, "600 K": 42, "900 K": 26}, "undoped_seebeck_coefficient_with_scattering_by_density_of_states_microvolt_per_K": {"300 K": 67, "600 K": 61, "900 K": 53}, "undoped_seebeck_coefficient_by_axis_microvolt_per_K": {"a": {"300 K": 29, "600 K": 41, "900 K": 34}, "c": {"300 K": 49, "600 K": 43, "900 K": 12}}, "undoped_conductivity_over_relaxation_time_1e18_per_ohm_m_s": {"300 K": 19, "600 K": 24, "900 K": 31}, "undoped_conductivity_over_relaxation_time_by_axis_1e18_per_ohm_m_s": {"a": {"300 K": 15, "600 K": 21, "900 K": 30}, "c": {"300 K": 25, "600 K": 28, "900 K": 34}}, "undoped_carriers_of_each_sign_per_cm3": {"300 K": 1.3e+20, "600 K": 2.1e+20, "900 K": 3.1e+20}, "fermi_level_above_the_conduction_band_bottom_eV": {"300 K": [0.02, 0.02, 0.04, 0.19], "600 K": [0.01, 0.01, 0.03, 0.17], "900 K": [0.0, 0.01, 0.02, 0.15]}, "conductivity_mass_in_electron_masses": {"300 K": [1.3, 1.3, 1.3, 0.91], "600 K": [1.1, 1.1, 1.1, 0.9], "900 K": [0.97, 0.97, 0.96, 0.87]}, "seebeck_mass_in_electron_masses": {"300 K": [2.1, 2.1, 2.0, 2.5], "600 K": [2.3, 2.3, 2.3, 2.5], "900 K": [2.5, 2.5, 2.5, 2.6]}, "highest_power_factor_over_relaxation_time_1e10_W_per_m_K2_s": {"300 K": 14, "600 K": 34, "900 K": 47}, "doping_at_that_power_factor_per_cm3": {"300 K": 1e+21, "600 K": 1e+21, "900 K": 1e+21}, "seebeck_coefficient_at_that_power_factor_microvolt_per_K": {"300 K": -67, "600 K": -100, "900 K": -108}, "overlap_of_these_bands_eV": 0.14}, "structure": {"cell": {"a": 3.806, "c": 3.869}, "sites": [["Zr", "1a", 0, 0, 0], ["Te", "1d", "1/3", "2/3", 0.5]], "relaxed_in": "r²SCAN", "starting_structure": "a measured one from the Crystallography Open Database"}, "ground_state": {"method": "r²SCAN", "program": "dft", "energy_above_hull_meV_per_atom": 0, "magnetic_order": "none"}, "notes_on_the_results": {"notes": ["The undoped crystal's own electrons and holes change the coefficient by 10 μV/K or more up to 10²⁰ per cm³ at 300 K, up to 10²¹ at 600 K and up to 10²¹ at 900 K, and the second set's often at heavier doping and lower temperature too. Those values, of which some even have their sign reversed, hang on the overlap, and on giving electrons and holes the same relaxation time. r²SCAN can close a real gap. HSE06 gives these bands no gap.", "The bands have an overlap of 0.14 eV, against an overlap of 0.21 eV without spin–orbit coupling. A narrow gap or an overlap can change much with the method, and these results with it.", "Within 0.3 eV of their bottom, the conduction bands have minima at A (one valley), at a point near k = (0.38, 0.24, 0) (6 valleys, with one spin, 0.12 eV higher) and at a point near k = (0.38, 0.24, 0) (6 valleys, with one spin, 0.15 eV higher). Here k is in the reciprocal axes of the conventional cell. Valleys with a barrier of under 15 meV between them count as one. Where the coupling parts the spins, a valley that is named for a point may lie beside it.", "If the real crystal has a gap, even HSE06 may leave it too narrow or closed, since the structure was relaxed without one, which can move the bonds that set it.", "The undoped values hang on the overlap, and the coefficient above all on the assumption that electrons and holes have the same relaxation time.", "The highest power factor is sought among the dopings of 10¹⁷ to 10²¹ per cm³ that give the coefficient the carriers' own sign, and leave the Fermi level within 0.5 eV of the overlap. At 300, 600 and 900 K it is still rising at one of those limits. At 300 K its coefficient is under 100 μV/K in size, so the carriers' own conduction of heat would leave a poor thermoelectric.", "The remaining notes are on the crystal's structure and ground state.", "The ground state's bands, in r²SCAN, touch or overlap only slightly, and that functional can close a real gap."]}, "run_times": {"this_property": ["r²SCAN+SOC single point with band energies, 4 runs (2 atoms, 11×11×11 k-mesh): from 19 s (bands at 98 k-points) to 37 s (bands at 84 k-points) on 4 vCPUs, summing to 1.9 min.", "BoltzTraP2, band interpolation and Boltzmann transport (2 atoms, 8 bands, 394 irreducible k-points): 64 s on 4 vCPUs (AMD EPYC).", "BoltzTraP2, band interpolation and search for valleys (2 atoms, 8 bands, 394 irreducible k-points): 55 s on 4 vCPUs (AMD EPYC).", "Together these used 15 vCPU-minutes."]}}